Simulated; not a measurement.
{"title": "Diffusion of Cd through Ni₂Al₃, by Al vacancies", "series": ["Cd in intermetallic compounds, on a host atom's site", "Guests in Ni₂Al₃, on the Al site"], "method": "Plane-wave PAW DFT in our DFT code, in a neutral periodic cell of the ideal crystal, of fixed size, at 0 K, with no zero-point energy or spin–orbit coupling. The learned potential PET-MAD-S 1.6 proposed starting structures, and gives none of the values. r²SCAN relaxed them with quicker settings: a 2×2×2 k-mesh, a smearing of 0.2 eV, coarser grids, larger cores for a host's late metals, and plane waves that fade out around 390 eV. r²SCAN's energies are single points at those structures, on a 6×6×6 mesh (interpolated from a coarser one) with that cutoff at 510 eV and a search for lower electronic and magnetic states, and are extrapolated from a smearing of 0.1 eV to none. PBEsol, RPBE and optB86b-vdW gave single points on the coarse mesh, with spin only where r²SCAN has moments and with those structures stretched to each one's own lattice, and take r²SCAN's correction for the mesh.", "search": "The potential found 21 forms and tried 74 paths between them. r²SCAN then made 18 relaxations, screened the saddles that could matter by single points, and made 10 climbing-image elastic bands, from bent starts. No saddle's vibrations were calculated. The search allows one vacancy, within 5.2 Å of the guest, and at most one host atom on a wrong site, so it leaves out clusters of vacancies. This is diffusion through the perfect lattice, while in a real film grain boundaries are often much faster.", "definitions": "The migration barrier is the highest saddle of the lowest path found on which the guest can travel without end, over the defect's lowest form. The pair has to travel as a whole, so the vacancy must also get round the guest, or leave it and come back. A binding energy is positive where the two attract. The activation energies are the highest saddle over the lone guest on its site, with and without the cost of making the vacancy, and hold at low temperature while few guests are paired. But where a vacancy costs less than the binding energy, most guests on these sites are paired in equilibrium, so the one with equilibrium vacancies counts from the pair, and equals the migration barrier. Clusters aren't allowed for. A guest that prefers another sort of site has to pay that difference too. A removed host atom goes to a reservoir at either of two limits. Each is where the host meets that pure element (face-centred cubic Ni; face-centred cubic Al) or, if that comes first, where the other element's vacancies cost nothing. Each method has its own limits, which are named as in r²SCAN. These are outer bounds, which ignore antisites, the host's other compounds and any that the guest would form. A relaxation volume is by how much the defect would swell the crystal at a fixed shape (which the bulk modulus also assumes), and directions are on the conventional cell's three axes.", "known_errors": "Against measurements, the main method's activation energies with equilibrium vacancies, taken at a pure element's chemical potential or midway between the two and not at these records' narrower limits, were 51% off on average (2.25 eV, and at worst 101% too high, for Mo in MoSi₂) for 10 cases in TiC, ZrC, NbC, NiAl, MoSi₂, TiSi₂, CoSi₂ and TiN, and 9 were too high. That misses our mark for the values. The other functionals erred alike. The cell's size and the search's limits explain a part. The rest, which wasn't tested, is probably that real samples are off stoichiometry, and diffuse by clusters of defects or along boundaries. So diffusion in a real film may be many decades faster. The barrier wasn't checked apart from the other terms. In tests, a final mesh 1.6 times as dense moved 9 barriers by 0.01 eV on average (0.4% of their size, and 0.03 eV at most), and 21 vacancies' formation energies by 0.03 eV on average (1.4% of their size, and 0.13 eV at most). Cells of twice the size moved 14 barriers by 0.09 eV on average (3.0% of their size, and 0.39 eV at most), and 12 vacancies' formation energies by 0.07 eV on average (2.3% of their size, and 0.29 eV at most). VASP in our DFT code's place moved 7 barriers by 0.01 eV on average (0.3% of their size, and 0.02 eV at most), and 4 vacancies' formation energies by 0.01 eV on average (0.3% of their size, and 0.02 eV at most). The search can miss a lower path or form. Of 53 routes that a test searched again, twice as hard and with other potentials, 4 ended with a saddle or a resting form over 0.1 eV lower, and 2 with one that much higher, by up to 23% of the barrier. Binding energies are less sure in proportion. The denser mesh moved 7 of them by 0.03 eV on average (9% of their size, and 0.06 eV at most), and the larger cells moved 10 by 0.04 eV (10%, and 0.14 eV at most).", "doubts": ["Some of these results are doubtful; see the notes after them."], "host": {"name": "Ni₂Al₃", "structure": "Ni₂Al₃ type", "space_group": "P-3m1 (164)", "r²SCAN lattice constants, Å": [4.005, 4.005, 4.869], "r²SCAN bulk modulus, GPa": 145, "supercell": "90 sites, at least 11.96 Å from their images", "formation energy, eV per atom": {"r²SCAN": -0.64, "PBEsol": -0.62, "RPBE": -0.6, "optB86b-vdW": -0.62}, "r²SCAN mean Bader charges, e": {"Ni": -2.75, "Al": 1.83}, "r²SCAN chemical potentials, in eV from the pure elements'": {"Ni-rich": {"Ni": 0.0, "Al": -1.06}, "Al-rich": {"Ni": -1.6, "Al": 0.0}}}, "values": {"migration barrier, eV": {"r²SCAN": 1.1, "PBEsol": 1.03, "RPBE": 0.99, "optB86b-vdW": 0.99}, "vacancy's formation energy, eV": {"against pure Al": {"r²SCAN": 3.22, "PBEsol": 3.15, "RPBE": 2.77, "optB86b-vdW": 2.96}, "Ni-rich": {"r²SCAN": 2.15, "PBEsol": 2.12, "RPBE": 1.78, "optB86b-vdW": 1.93}, "Al-rich": {"r²SCAN": 3.22, "PBEsol": 3.15, "RPBE": 2.77, "optB86b-vdW": 2.96}}, "activation energy with equilibrium vacancies, eV": {"Ni-rich": {"r²SCAN": 2.91, "PBEsol": 2.69, "RPBE": 2.43, "optB86b-vdW": 2.52}, "Al-rich": {"r²SCAN": 3.97, "PBEsol": 3.73, "RPBE": 3.42, "optB86b-vdW": 3.55}}, "binding energy of the lowest pair, eV": {"r²SCAN": 0.35, "PBEsol": 0.46, "RPBE": 0.34, "optB86b-vdW": 0.4}, "activation energy at a fixed concentration of vacancies, eV": {"r²SCAN": 0.76, "PBEsol": 0.57, "RPBE": 0.65, "optB86b-vdW": 0.59}, "the path's highest hop that moves the guest": {"in which": "the guest moves 2.15 Å", "its top over the lowest pair, eV": {"r²SCAN": 0.57, "PBEsol": 0.65, "RPBE": 0.48, "optB86b-vdW": 0.57}}, "directions": "That barrier is for travel within the (0 0 1) plane or any equivalent. A vacancy that goes further than 5.2 Å from the guest wasn't tried, and might open more directions at that barrier.", "migration barrier in all three dimensions (an upper bound), eV": {"r²SCAN": 1.57, "PBEsol": 1.59, "RPBE": 1.41, "optB86b-vdW": 1.47}, "agreement": "r²SCAN, PBEsol, RPBE and optB86b-vdW put the migration barrier from 0.99 to 1.10 eV, a spread of 10% of r²SCAN's value."}, "rates": {"about": "Each is log₁₀ of a rate in s⁻¹, as ν exp(−E/kT) with that functional's energy. ν is 4.6 THz, the frequency in a sine-shaped well of the limiting hop's r²SCAN height, length and mass. That leaves out the entropy and the number of equivalent hops, which can add two or more decades, and an error of 0.1 eV is 0.75 decades at 400 °C.", "one pair's passages over the highest saddle": {"100 °C": {"r²SCAN": -2.2, "PBEsol": -1.2, "RPBE": -0.7, "optB86b-vdW": -0.7}, "400 °C": {"r²SCAN": 4.4, "PBEsol": 5.0, "RPBE": 5.2, "optB86b-vdW": 5.3}, "800 °C": {"r²SCAN": 7.5, "PBEsol": 7.8, "RPBE": 8.0, "optB86b-vdW": 8.0}}}, "the lowest form, in r²SCAN": {"form": "The guest is on a site of Al, 0.29 Å from its centre. Empty or shared site: Ni (2.2 Å from the guest). An atom of Ni (2.6 Å from the guest) stands on a site of Al.", "guest's nearest atoms' distances, Å": {"Ni": [2.61, 2.63, 2.71, 2.72, 2.72], "Al": [2.79, 2.8, 3.01, 3.01, 3.12]}, "guest's Bader charge, e": -0.02, "guest's Bader volume, Å³": 20.4, "guest's moment, μB": 0.0, "relaxation volume, Å³": -2.7, "atoms around the guest (x y z from it, Å)": "Ni -1.94 1.12 -1.34; Ni -2.02 1.17 1.20; Ni 2.13 1.11 -1.26; Ni 0.10 -2.40 -1.26; Ni 0.11 -0.06 -2.72; Al 2.25 1.17 1.17; Al 0.11 -2.54 1.17; Al 0.10 2.25 -1.99; Al -1.90 -1.21 -1.99; Al 2.09 -1.21 -1.97; Al 0.04 2.11 2.72; Al -1.81 -1.09 2.72"}, "the highest saddle, in r²SCAN": {"on a hop in which": "an atom of Al moves 2.41 Å", "that atom's nearest atoms' distances, Å": {"Ni": [2.23, 2.24]}, "guest's nearest atoms' distances, Å": {"Ni": [2.51, 2.57, 2.6, 2.63, 2.64], "Al": [2.73, 2.74, 2.76, 2.91, 2.93, 2.94]}, "guest's Bader charge, e": -0.18, "guest's Bader volume, Å³": 18.9, "guest's moment, μB": 0.0, "relaxation volume, Å³": 3.7, "atoms around the guest (x y z from it, Å)": "Ni 0.01 -0.01 2.51; Ni 0.02 -0.02 -2.57; Ni -2.02 1.18 -1.13; Ni 2.08 1.17 -1.10; Ni 0.01 -2.39 -1.11; Al 2.05 1.15 1.39; Al 0.00 -2.37 1.38; Al -2.13 1.12 1.35; Al -2.00 -1.16 -1.77; Al 0.01 2.29 -1.82; Al 2.01 -1.17 -1.80"}, "path": {"about": "Energies here are r²SCAN's with the quicker settings, over form A, which is the lowest with the final ones. These hops can be repeated without end, and each round advances the guest by 2.0 Å along [1 0 0] on average.", "forms": {"A": {"energy, eV": 0.0, "form": "The guest is on a site of Al, 0.29 Å from its centre. Empty or shared site: Ni (2.2 Å from the guest). An atom of Ni (2.6 Å from the guest) stands on a site of Al."}, "B": {"energy, eV": 0.19, "form": "The guest is on a site of Al, 0.29 Å from its centre. Empty site: Al (2.4 Å from the guest)."}, "C": {"energy, eV": 0.51, "form": "The guest is on a site of Al, 0.08 Å from its centre. Empty site: Al (4.0 Å from the guest)."}, "D": {"energy, eV": 0.48, "form": "The guest is on a site of Al, 0.07 Å from its centre. Empty site: Al (4.8 Å from the guest)."}}, "hops": [{"from": "B", "to": "C", "in which": "an atom of Al moves 2.43 Å", "top, eV": 1.0}, {"from": "C", "to": "D", "in which": "an atom of Al moves 2.41 Å", "top, eV": 1.16}, {"from": "D", "to": "C", "in which": "an atom of Al moves 2.41 Å", "top, eV": 1.16}, {"from": "C", "to": "B", "in which": "an atom of Al moves 2.43 Å", "top, eV": 1.0}, {"from": "B", "to": "B", "in which": "the guest moves 2.15 Å", "top, eV": 0.63}]}, "notes_on_the_results": {"doubts": ["A host atom's hop limits the path, and atoms can take wrong sites well under its top. Cycles with two host atoms on wrong sites weren't tried, so the barrier is an upper bound.", "The host's atoms are arranged otherwise in the lowest pair than round the lone vacancy. The other methods take r²SCAN's choice for each, which may itself make their binding energies differ."]}, "run_times": ["r²SCAN relaxation of the perfect supercell, in our DFT code (90 atoms): 26 s on 16 vCPUs (AMD EPYC).", "r²SCAN single points at the full cutoff, on the fine mesh with a search for lower electronic states, and on the coarse mesh, in our DFT code, 9 runs (89 to 90 atoms): 24 to 30 s each on one H100.", "single points in PBEsol, RPBE, optB86b-vdW, in our DFT code, 4 runs (89 to 90 atoms): 9 to 28 s each on one H100.", "relaxations of a reference crystal or molecule in each functional, in our DFT code, 8 runs (1 to 5 atoms): 6 to 34 s each on 8 vCPUs (AMD EPYC, Intel Xeon).", "a search for forms and paths with the learned potential PET-MAD-S 1.6, which only proposes structures (89 atoms): 889 s on 8 vCPUs (AMD EPYC).", "a stretch of the search for the lowest path, which is many r²SCAN relaxations and elastic bands, in our DFT code (89 atoms): 96 s on one H100.", "a search for single sites' forms with the learned potential PET-MAD-S 1.6, which only proposes structures, 2 runs (89 to 90 atoms): 76 to 449 s each on 4 vCPUs (AMD EPYC).", "r²SCAN relaxations of one site, in our DFT code, 2 runs (89 to 90 atoms): 66 to 208 s each on 8 vCPUs (AMD EPYC, AMD EPYC 9755)."]}